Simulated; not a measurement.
{"step": "Ru(C2H5)Cp(CO)2* → Ru(C2H5)Cp(CO)* + CO*", "covered_by": "(Cp)*, 3 in the cell, or 1.9 a nm²", "abbreviations": {"Cp": "cyclopentadienyl, C5H5"}, "face": "Ru(0001)", "about": "Part of a network of reactions for the thermal atomic layer deposition of Ru on itself. The slab was cut from the crystal at rev-vdW-DF2's lattice (a = 2.711, c = 4.276 Å), and is 6.4 Å thick, with its lowest 50% of atoms held. In rev-vdW-DF2's tests of this slab with Cl, CO and an adatom, a finer k-mesh than the energies' moved an energy of adsorption by up to 0.01 eV (0.5%), a wider cell (where the site was the same) by 0.01 eV (0.6%), and more held layers by 0.07 eV (3.3%), where the percentages are of those energies' mean size.", "method": "Plane-wave PAW DFT in our DFT code. rev-vdW-DF2 made the structures and vibrations, from starts that learned potentials proposed, and r²SCAN+rVV10, optB88-vdW and RPBE are single points on those structures. optB88-vdW is close kin to rev-vdW-DF2, so their agreement shows little. RPBE has no dispersion, so it binds large fragments too weakly, to the slab and to each other. A star marks what is adsorbed. Energies are electronic, with no zero-point energy unless they say so. PET-MAD ran with D3 dispersion. The slab is Ru100, with its lowest 50 atoms held, in a cell of 1.59 nm² by 25 Å, with a dipole correction. Its k-mesh is 2×2 shifted for structures and 3×3 shifted for energies, which are extrapolated from a Gaussian smearing of 0.2 eV. Each energy had a search for lower electronic states. rev-vdW-DF2's also tested for a magnet, and the other methods have spin only where it found one. In a bond or a structure the slab's atoms are marked (s) and the layer's (l), and z is from the slab's highest atom under the layer alone. Atoms count as bonded within 1.22 times the sum of their covalent radii plus 0.1 Å, and hollows of different stacking aren't told apart. Wavenumbers are with the slab held still, so by the reduced mass the stretch of a bond to one of its atoms is too low, by up to about half where that atom is much the lighter. The layer is held still too, so the stretch of a heavy atom's bond to one of its light atoms can be several times too low. The layer's copies are spectators, and whatever the equation names is added to them. Every structure has that same count, which stay whole on the slab but are arranged anew, and its energy is taken against the layer alone, as its own search arranged it, which needn't be the lowest way. What is added can squeeze the spectators into the rest of a small cell, which can cost more than on a wide face at this coverage. Only a metal atom that is added, bare or in a complex, may bond to spectators, and not if one of its ligands is their like. Any other bond to one counts as another species, and so as another step. Whether such a layer would form, or last at a process's temperature, isn't tested here. Each reactant and product is at its lowest found, in a cell of its own with the whole layer. But Ru(C2H5)Cp(CO)2* was sought by landing the free molecule, so a lower form may lie behind a barrier. A path may pass through such a form, and the values still count from the given one.", "the_layer_alone_in_rev-vdW-DF2": {"copies_by_their_bonds": {"C to 1 Ru (×5)": 3}}, "search": "The learned potential PET-MAD began 18 scans and 40 guesses with the bonds half made, tried tops in 64 further arrangements of the spectators, and refined the lowest. DFT tried 3 of its lowest paths, and a lower one may exist. Moves between sites, of the spectators too, are taken to be faster than the step.", "known_errors": ["Against 15 barriers of small molecules on Ru, Rh, Ir and NiAl, derived from measurements (three are those of functionals that match molecular beams, one of them RPBE), the mean absolute error was 0.41 eV (46% of the mean size) in rev-vdW-DF2, 0.50 (55%) in r²SCAN+rVV10, 0.35 (39%) in optB88-vdW and 0.16 (18%) in RPBE. On average rev-vdW-DF2 put the 7 from the gas 0.56 eV (77%) too low, the 5 splittings on the surface 0.29 eV (31%) too low and the 3 recombinations 0.28 eV (22%) too high. In rev-vdW-DF2, 29 differences between them of over 0.2 eV (0.87 on average) were 58% off, and 86% had the right sign. So rev-vdW-DF2 missed our pass mark (0.2 eV and 25%, with differences under 50% off and 85% right in sign). RPBE met it. Trends between faces are barely tested. No measured case had a halogen, a precursor or a large ligand, or was on Mo or a silicide.", "In all 26 whole reactions that were checked against tabulated enthalpies (of metal halides, carbonyls and RuO₄), all four methods put the way from the gaseous precursor to the film too far uphill, by a mean 1.6 to 1.9 eV a molecule (47% to 57% of the mean size). Their spread doesn't show this error, and how it's shared among the steps is unknown.", "That check is of clean faces. Among spectators only two values were checked, water's binding among O on Ru and CO's barrier to burning among O on Rh (with 0.44 of a layer, against the measured 0.5), and the mean absolute error was 0.18 eV (20% of the mean size) in rev-vdW-DF2, 0.33 (37%) in r²SCAN+rVV10, 0.18 (21%) in optB88-vdW and 0.27 (30%) in RPBE. These are too few for a pass.", "A lower arrangement may exist. A fragment that is no step's reactant has seldom had such a start.", "Of 161 random states and tops on covered faces, a search twice as long from another seed found one lower by over 0.1 eV for 29 (18%), by 1.12 eV at most, and only a higher one for 25. It found one for 1 of the 2 that had none.", "In 14 random cases with no spin in the narrower cells, VASP's r²SCAN+rVV10 gave the saddles' heights over their two ends within 0.008 eV of this program's on average (1.0% of their mean size), and 0.04 eV at worst."], "outcome": "The top is a saddle that was converged on DFT's forces, with a negative curvature along its mode. DFT relaxations from its two sides gave the structures before and after it. Those could stop at 0.05 eV/Å, so either may be a shelf and no true minimum.", "top_above_the_reactants_eV": {"covered": {"rev-vdW-DF2": 0.13, "r²SCAN+rVV10": 0.17, "optB88-vdW": 0.02, "RPBE": 0.02, "range": "0.15 eV, of values near zero (0.15 eV without RPBE)"}, "clean": {"rev-vdW-DF2": 0.13, "r²SCAN+rVV10": 0.14, "optB88-vdW": 0.05, "RPBE": 0.06}}, "top_above_the_free_molecule_eV": {"covered": {"rev-vdW-DF2": -2.68, "r²SCAN+rVV10": -3.14, "optB88-vdW": -2.69, "RPBE": 0.19, "range": "3.33 eV, 153% of their mean size (0.46 eV without RPBE)", "signs": "differ, but only by RPBE's"}, "clean": {"rev-vdW-DF2": -2.68, "r²SCAN+rVV10": -3.17, "optB88-vdW": -2.59, "RPBE": -0.29}}, "rise_of_the_top_from_the_clean_face_eV": {"rev-vdW-DF2": 0.01, "r²SCAN+rVV10": 0.03, "optB88-vdW": -0.09, "RPBE": 0.48, "range": "0.57 eV, 374% of their mean size (0.12 eV without RPBE)", "signs": "differ, but only by RPBE's"}, "entrance": "PET-MAD pressed the molecule through the layer onto the slab and lifted it off in several ways, and DFT relaxed only the highest point of the lowest one or two, with the height of its centre held and springs that keep its bonds from stretching far, which can raise it. A point whose layer then moved by over 0.8 Å is passed over, so the easiest way in may be lower. It lay 4.1 Å from the slab, and at -0.32 eV against the free molecule in rev-vdW-DF2. So no clear barrier over the gas was seen, but the potential may hide one further in.", "rates": {"about": "By transition-state theory, at kT/h over the highest in free energy of the top and the two sides, with no tunnelling, diffusion or count of equivalent paths. Where two fragments meet, a constant is per site, and is to be multiplied by both coverages. The adsorbate's atoms vibrate harmonically on a rigid slab, with imaginary modes and those under 50 cm⁻¹ raised to that, which understates the entropy of what is loosely bound. They leave out the layer's own vibrations and the entropy of its arrangements. The products apart have no energy here, so no rise to them is counted.", "°C": [200, 300, 400], "forward": {"rev-vdW-DF2_zero_point_change_to_the_top_eV": -0.03, "rev-vdW-DF2_prefactor_over_the_top_at_300_°C_per_s": "1.4e+13", "log10_rate_constant_per_s": {"rev-vdW-DF2": [12.1, 12.3, 12.4], "r²SCAN+rVV10": [11.7, 12.0, 12.2], "optB88-vdW": [13.0, 13.1, 13.1], "RPBE": [13.0, 13.1, 13.1], "range": [1.3, 1.1, 0.9], "range_without_RPBE": [1.3, 1.1, 0.9]}}, "from_the_gas": {"about": "Of an ideal gas that is trapped at every collision, and then either leaves or takes this step, on 15 sites a nm². It assumes a free way to where the path begins, which may be a ready hole in the layer, so the real chance may be orders of magnitude lower.", "collisions_per_site_and_s_at_10_Pa": [5100.0, 4600.0, 4300.0], "log10_chance_per_collision_if_the_way_in_is_free": {"rev-vdW-DF2": [0.0, 0.0, 0.0], "r²SCAN+rVV10": [0.0, 0.0, 0.0], "optB88-vdW": [0.0, 0.0, 0.0], "RPBE": [-8.7, -8.3, -7.9], "range": [8.7, 8.3, 7.9], "range_without_RPBE": [0.0, 0.0, 0.0]}}}, "in_rev-vdW-DF2": {"apart": {"Ru(C2H5)Cp(CO)2*": "Ru to 3 Ru; C to 3 Ru (×2); O to 1 Ru (×2)"}, "along_the_path": {"before": {"eV_against_the_top_on_the_structures_mesh": -0.04, "parting_Ru1–C21_Å": 2.11, "bonded": "Ru to 3 Ru; C to 3 Ru; O to 1 Ru; C to 1 Ru"}, "top": {"eV_against_the_top_on_the_structures_mesh": 0.0, "parting_Ru1–C21_Å": 2.43, "bonded": "Ru to 3 Ru; C to 2 Ru; O to 1 Ru; C to 1 Ru"}, "after": {"eV_against_the_top_on_the_structures_mesh": -0.49, "parting_Ru1–C21_Å": 3.33, "bonded": "Ru to 3 Ru; C to 2 Ru; O to 1 Ru; C to 3 Ru"}}, "at_the_top": {"bonds_to_the_slab_Å": {"Ru1–Ru(s)": [2.79, 2.82, 2.94], "C19–Ru(s)": [2.03, 2.28], "O20–Ru(s)": [2.19], "C21–Ru(s)": [1.88]}, "own_bonds_Å": {"Ru1–C2": 2.19, "C2–C5": 1.52, "Ru1–C9": 2.28, "Ru1–C11": 2.35, "C9–C11": 1.42, "Ru1–C13": 2.31, "C11–C13": 1.43, "Ru1–C15": 2.22, "C13–C15": 1.43, "Ru1–C17": 2.23, "C9–C17": 1.43, "C15–C17": 1.44, "Ru1–C19": 1.99, "C19–O20": 1.26, "Ru1–C21": 2.43, "C21–O22": 1.19}, "bader_charge_e": -0.88, "bader_charges_e": {"Ru1": 0.62, "C2": -0.14, "C5": 0.03, "C9": -0.08, "C11": -0.09, "C13": -0.11, "C15": -0.09, "C17": -0.09, "C19": 0.41, "O20": -1.1, "C21": 0.68, "O22": -1.16}, "work_function_eV": {"the_layer_alone": 3.97, "with_it": 3.81}, "wavenumbers_cm-1": "59i 54 55 67 73 91 107 138 147 162 175 226 248 262 286 303 311 317 343 357 410 418 438 465 561 561 573 657 781 806 809 814 825 876 886 906 941 990 995 1010 1038 1049 1110 1132 1200 1241 1336 1341 1347 1377 1381 1406 1408 1428 1433 1728 2747 2893 2948 2970 2984 3077 3122 3141 3154 3162", "to_the_nearest_spectators_Å": ["H16–H(l) 2.26", "H12–H(l) 2.33", "O20–H(l) 2.47"], "structure_Å": "Ru1 0.00 0.00 2.39; C2 -1.38 -1.56 3.07; H3 -2.08 -1.06 3.76; H4 -1.99 -1.87 2.18; C5 -0.75 -2.78 3.69; H6 -0.14 -3.34 2.96; H7 -1.53 -3.47 4.08; H8 -0.10 -2.53 4.55; C9 -0.03 0.49 4.62; H10 -0.73 0.02 5.30; C11 -0.22 1.73 3.96; H12 -1.10 2.35 4.04; C13 0.92 1.98 3.14; H14 1.08 2.85 2.51; C15 1.82 0.88 3.31; H16 2.78 0.75 2.80; C17 1.24 -0.05 4.24; H18 1.70 -0.97 4.58; C19 1.19 -1.38 1.60; O20 2.24 -1.89 2.05; C21 -2.21 0.83 1.81; O22 -2.96 1.06 2.71; Ru(s) -0.06 -1.75 0.03; Ru(s) -1.46 0.63 0.10; Ru(s) 1.25 0.64 -0.05; Ru(s) 2.68 -1.75 -0.09; H(l) 4.22 2.48 2.55; H(l) -1.92 3.90 2.50; H(l) 4.65 -1.66 2.52"}}, "notes": ["In RPBE the reactant lies above the free molecule at this structure, so barriers and rates from that state mean little there."], "run_times": ["a search for a fragment's layers with the learned potential PET-MAD (180 atoms): 3,117 s on 16 vCPUs (AMD EPYC).", "anneals by molecular dynamics, and relaxations with a learned potential, and not DFT (130 atoms): 112 s on one shared H100.", "relaxations with a learned potential, and not DFT (130 atoms): 1 s on one shared H100.", "rev-vdW-DF2 relaxation of a slab in our DFT code, 4 runs (130 atoms): 353 to 556 s each on 16 vCPUs (AMD EPYC).", "rev-vdW-DF2 single point on a slab in our DFT code, with a search for lower electronic states, 3 runs (130 to 152 atoms): 96 to 1,105 s each on 16 vCPUs (AMD EPYC).", "a search for a fragment's poses with the learned potential PET-MAD (122 atoms): 853 s on 16 vCPUs (AMD EPYC).", "a search for a step's saddles with the learned potential PET-MAD, 2 runs (122 to 152 atoms): 1,412 to 1,527 s each on 16 vCPUs (AMD EPYC).", "a search for a fragment's poses among spectators with the learned potential PET-MAD (152 atoms): 1,882 s on 16 vCPUs (AMD EPYC).", "rev-vdW-DF2 search for a saddle and its ends in our DFT code, with the learned potential PET-MAD choosing the steps (152 atoms): 2,235 s on 16 vCPUs (AMD EPYC).", "r²SCAN+rVV10 single point on a slab in our DFT code, with a search for lower electronic states, 2 runs (130 to 152 atoms): 556 to 860 s each on 16 vCPUs (Intel Xeon).", "optB88-vdW single point on a slab in our DFT code, with a search for lower electronic states, 2 runs (130 to 152 atoms): 99 to 205 s each on 16 vCPUs (AMD EPYC).", "RPBE single point on a slab in our DFT code, with a search for lower electronic states, 2 runs (130 to 152 atoms): 92 to 364 s each on 16 vCPUs (AMD EPYC, Intel Xeon).", "rev-vdW-DF2 force constants of an adsorbate by finite differences in our DFT code, 4 runs (152 atoms): 1,119 to 5,018 s each on 16 vCPUs (AMD EPYC, Intel Xeon)."]}